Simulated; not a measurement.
{"material": "amorphous SiO₂/largely crystalline HfO₂ with an oxide layer of 50% In and 50% Zr", "family": "dipole layers between amorphous silica and largely crystalline hafnia", "design": {"dopant": "Zr", "codopant": "In", "share": 50}, "added_cations_1e14_per_cm2": {"In": 3.63, "Zr": 3.63}, "method": "Learned potentials made this structure. NEP89 quenched the two films, and PET-MAD relaxed them, and then, with every mass set to 25 u, melted the middle of the stack at 5000 K, held it at 3200 K for 4.5 ps, cooled it to 1400 K in 9 ps and then to 100 K, and relaxed it. r²SCAN at 500 eV (PAW, Γ point, dipole correction) then relaxed it for up to 12 steps, towards 0.12 eV/Å. Atoms tagged 0 stayed where the potentials put them, and those tagged 2 moved as one body. The undoped stacks' and crystalline oxides' values were calculated beforehand in the DFT code, with the same PAW files. A threshold shift is the vacuum step of a blank, which is the same stack with a layer of HfO₂, less this stack's.", "check_against_measurements": "This method missed its check: for six elements, differences between mean shifts were 0.32 V off, where 0.25 was allowed and predicting no change gives 0.44. That supports a large change's direction, and not its size. The other quantities are unchecked. No measured shift was compared for In. No measured shift was compared for Zr.", "limits": "There is no silicon channel, gate metal or fixed charge, and the layer was put at the interface by hand. The potentials have no explicit long-range electrostatics. PET-MAD's energies favour large dipoles more than r²SCAN's do, so it probably exaggerates differences between layers. The slab's free faces can set its gap. The melt's height is fixed by an assumed volume for each oxide, which the added thickness mostly repeats.", "note": "This is one small glass. Its step scatters from glass to glass by 0.6 to 1.2 V, depending on the layer, so only the mean of many is a prediction. A state's shares are as the DFT code divides it among the atoms, and another division would give other shares.", "zero_of_the_shifts": "The blank only adds HfO₂ to HfO₂, which should shift nothing, yet its vacuum step lies 0.26 ± 0.05 V from that of the stack with no layer, for an unknown cause. So the zero of these shifts is unsure by about that much, and those from the blank were mostly more negative than the measured ones. This layer's mean shift is negative from the blank and positive from the stack with no layer, so the calculation doesn't show which way it moves a threshold.", "threshold_shift_of_all_cells_V": {"mean": -0.121, "standard_error": 0.066, "cells": 128, "mean_from_the_stack_with_no_layer": 0.144}, "r2SCAN": {"vacuum_step_hafnia_less_silica_eV": -0.378, "slab_gap_eV": 3.432, "highest_filled_state_shares": {"O": 0.94, "Si": 0.0, "Hf": 0.06, "Zr": 0.0, "In": 0.0}, "lowest_empty_state_shares": {"O": 0.55, "Si": 0.02, "Hf": 0.07, "Zr": 0.03, "In": 0.32}, "threshold_shift_V": -0.076, "largest_force_left_eV_per_angstrom": 0.111, "dopants": {"In": {"effective_coordination_number": 4.68, "oxygen_bond_angstrom": 2.13, "share_of_its_oxygens_on_Si": 0.29, "share_of_its_oxygens_on_Hf": 0.64}, "Zr": {"effective_coordination_number": 5.61, "oxygen_bond_angstrom": 2.119, "share_of_its_oxygens_on_Si": 0.29, "share_of_its_oxygens_on_Hf": 0.71}}, "Si_O_Si_bridges": 42, "oxygens_on_one_Si": 12, "O_O_bonds": 0}, "structure_from_the_learned_potentials": {"cell_angstrom": [10.5, 10.5, 29.0], "elements": "O O Si Si Si O O O Si O O Si O O Si O Si O Si Si O O O O O Si O Si O O O O Si O Si Si O O Si O O O O Si O O O O O O Si O O Si O O O O O O Si O Si O Si Si O O O Si Si O O O O O O O Hf O O Hf O Hf O Hf Hf O Hf O Hf Hf O O Hf O O O Hf O O O O O O Hf O O Hf O O Hf O O Hf O Hf O Hf O Hf Hf Hf O Hf O Hf O O O Hf O O O O O O O O O Hf O O Hf O O Zr O In O O In Zr O O O O Zr Zr O O O O In In O", "tags": "1110001110011001101110100001111000000010001001111010111100111110101110002211112111212211122112112221222112211121111121111221221112121211221111121111111111111111111111", "positions_angstrom": [[4.95, 9.588, 10.79], [9.961, 1.158, 10.005], [1.091, 6.478, 11.096], [5.177, 0.056, 6.783], [10.236, 8.836, 7.169], [8.065, 0.122, 8.482], [8.692, 6.136, 16.068], [1.988, 10.254, 10.377], [6.107, 2.609, 11.377], [1.141, 4.42, 7.563], [4.697, 5.555, 5.602], [0.382, 1.925, 11.1], [7.586, 2.83, 12.049], [2.021, 5.082, 5.198], [1.091, 3.98, 5.996], [10.124, 3.108, 11.819], [4.694, 9.396, 12.388], [6.965, 6.523, 6.746], [9.234, 10.283, 9.549], [4.813, 4.822, 9.447], [1.157, 6.143, 9.5], [5.476, 10.496, 8.346], [8.157, 6.832, 9.179], [4.266, 1.364, 6.384], [8.49, 2.088, 6.753], [3.159, 6.142, 5.728], [2.283, 10.496, 5.412], [5.218, 0.373, 9.864], [0.225, 4.462, 15.603], [0.867, 5.37, 12.228], [4.841, 6.145, 10.444], [9.384, 10.019, 6.373], [2.674, 8.983, 5.926], [4.204, 9.258, 6.504], [2.622, 1.268, 6.396], [8.585, 3.684, 6.41], [8.774, 4.814, 7.59], [2.877, 6.382, 7.315], [2.41, 1.122, 9.55], [6.706, 0.15, 6.177], [2.934, 7.616, 5.044], [1.292, 8.655, 6.758], [1.631, 2.4, 10.179], [8.154, 0.487, 6.904], [1.854, 2.555, 5.818], [8.635, 9.718, 10.915], [3.24, 4.597, 9.146], [5.268, 2.326, 12.75], [5.542, 3.738, 10.406], [9.471, 7.399, 6.976], [7.815, 7.542, 15.795], [7.084, 4.106, 5.819], [7.818, 7.384, 11.907], [8.798, 3.936, 12.14], [6.383, 1.25, 10.553], [4.755, 7.784, 12.625], [10.009, 3.853, 5.563], [5.543, 4.683, 7.966], [3.185, 9.94, 12.738], [10.109, 7.247, 11.071], [8.577, 6.61, 10.73], [3.922, 5.314, 12.929], [1.736, 10.12, 12.021], [2.164, 1.002, 7.956], [4.054, 6.55, 11.835], [2.068, 5.464, 8.379], [1.003, 1.049, 12.329], [3.961, 1.392, 9.857], [6.241, 7.373, 15.735], [8.352, 6.4, 7.608], [6.032, 5.204, 6.492], [10.206, 9.215, 8.75], [9.395, 3.353, 22.311], [1.89, 10.213, 21.692], [9.555, 1.516, 20.147], [4.987, 3.488, 19.104], [2.132, 0.1, 18.456], [4.462, 1.097, 17.059], [3.332, 8.614, 22.141], [7.58, 3.936, 17.457], [4.465, 6.418, 18.167], [8.97, 8.78, 18.824], [9.974, 8.697, 23.956], [5.924, 3.737, 21.124], [1.92, 1.618, 23.617], [3.101, 1.577, 21.954], [6.994, 1.118, 13.926], [5.015, 5.676, 21.08], [8.585, 3.98, 15.536], [4.149, 3.395, 22.107], [8.707, 1.434, 22.106], [0.676, 0.203, 20.022], [7.819, 9.165, 20.332], [6.831, 4.77, 22.852], [5.999, 10.401, 20.941], [0.953, 0.551, 15.78], [9.786, 7.047, 22.07], [7.233, 7.76, 23.882], [5.957, 6.634, 22.93], [0.327, 8.75, 19.762], [9.9, 10.188, 21.816], [1.525, 3.569, 21.818], [2.001, 8.665, 23.771], [7.714, 4.319, 20.356], [6.897, 6.231, 18.711], [0.647, 6.94, 23.531], [1.744, 6.829, 21.832], [9.63, 6.962, 18.393], [5.394, 7.311, 19.779], [3.959, 9.066, 16.336], [1.913, 5.044, 23.84], [3.563, 1.828, 18.634], [9.689, 0.073, 18.017], [9.856, 3.505, 18.465], [8.646, 1.859, 18.227], [7.146, 0.274, 15.729], [8.74, 5.257, 22.072], [2.22, 6.494, 15.37], [1.078, 3.82, 19.652], [6.848, 2.979, 14.841], [8.74, 5.188, 18.864], [3.044, 5.19, 22.132], [0.532, 3.402, 23.512], [1.96, 1.882, 20.196], [8.403, 8.556, 22.477], [9.916, 1.437, 23.799], [2.039, 9.539, 16.794], [10.161, 5.204, 20.389], [2.07, 2.98, 17.909], [7.4, 10.35, 22.475], [1.546, 6.948, 19.623], [9.936, 5.228, 23.852], [4.89, 4.888, 15.969], [5.417, 8.405, 21.694], [7.419, 6.866, 21.455], [3.317, 7.908, 20.213], [3.962, 6.78, 23.192], [4.328, 0.038, 22.379], [6.803, 1.924, 21.348], [8.038, 8.72, 16.993], [5.684, 4.811, 17.798], [4.46, 1.132, 20.25], [2.522, 5.153, 20.124], [0.708, 10.287, 23.405], [0.661, 9.039, 12.562], [2.557, 7.127, 11.433], [9.14, 8.801, 12.563], [8.837, 0.274, 13.727], [4.184, 6.98, 16.107], [9.241, 2.079, 16.197], [8.798, 4.486, 13.635], [1.238, 2.62, 16.022], [5.81, 10.16, 17.197], [5.549, 9.207, 19.025], [6.942, 0.881, 18.481], [1.896, 7.754, 17.764], [8.549, 5.014, 10.975], [9.409, 10.22, 15.695], [0.538, 6.508, 16.607], [5.812, 10.163, 13.266], [0.226, 8.645, 16.135], [1.078, 5.442, 18.18], [8.583, 8.355, 14.582], [4.789, 3.711, 14.257], [1.91, 5.016, 13.896], [2.726, 3.281, 14.648]]}, "structure_after_r2SCAN": {"cell_angstrom": [10.5, 10.5, 29.0], "elements": "O O Si Si Si O O O Si O O Si O O Si O Si O Si Si O O O O O Si O Si O O O O Si O Si Si O O Si O O O O Si O O O O O O Si O O Si O O O O O O Si O Si O Si Si O O O Si Si O O O O O O O Hf O O Hf O Hf O Hf Hf O Hf O Hf Hf O O Hf O O O Hf O O O O O O Hf O O Hf O O Hf O O Hf O Hf O Hf O Hf Hf Hf O Hf O Hf O O O Hf O O O O O O O O O Hf O O Hf O O Zr O In O O In Zr O O O O Zr Zr O O O O In In O", "tags": "1110001110011001101110100001111000000010001001111010111100111110101110002211112111212211122112112221222112211121111121111221221112121211221111121111111111111111111111", "positions_angstrom": [[4.942, 9.575, 10.791], [9.906, 1.07, 10.14], [1.086, 6.522, 10.985], [5.177, 0.056, 6.783], [10.236, 8.836, 7.169], [8.065, 0.122, 8.482], [8.781, 6.129, 15.921], [1.98, 10.229, 10.371], [6.13, 2.597, 11.262], [1.141, 4.42, 7.563], [4.697, 5.555, 5.602], [0.373, 1.88, 11.155], [7.612, 2.86, 11.876], [2.021, 5.082, 5.198], [1.091, 3.98, 5.996], [10.13, 3.053, 11.921], [4.681, 9.361, 12.385], [6.965, 6.523, 6.746], [9.198, 10.238, 9.556], [4.802, 4.843, 9.419], [1.126, 6.242, 9.389], [5.476, 10.496, 8.346], [8.109, 6.867, 9.141], [4.266, 1.364, 6.384], [8.49, 2.088, 6.753], [3.159, 6.142, 5.728], [2.283, 10.496, 5.412], [5.197, 0.353, 9.858], [0.268, 4.519, 15.217], [0.855, 5.333, 12.01], [4.869, 6.199, 10.349], [9.384, 10.019, 6.373], [2.674, 8.983, 5.926], [4.204, 9.258, 6.504], [2.622, 1.268, 6.396], [8.585, 3.684, 6.41], [8.774, 4.814, 7.59], [2.877, 6.382, 7.315], [2.39, 1.102, 9.554], [6.706, 0.15, 6.177], [2.934, 7.616, 5.044], [1.292, 8.655, 6.758], [1.567, 2.359, 10.165], [8.154, 0.487, 6.904], [1.854, 2.555, 5.818], [8.483, 9.587, 10.816], [3.215, 4.61, 9.178], [5.307, 2.234, 12.618], [5.523, 3.749, 10.362], [9.471, 7.399, 6.976], [7.796, 7.461, 15.591], [7.084, 4.106, 5.819], [7.815, 7.231, 11.865], [8.818, 3.964, 11.993], [6.405, 1.228, 10.466], [4.735, 7.746, 12.602], [10.009, 3.853, 5.563], [5.543, 4.683, 7.966], [3.171, 9.878, 12.746], [10.094, 7.271, 10.984], [8.595, 6.561, 10.648], [3.919, 5.256, 12.729], [1.736, 10.088, 12.012], [2.164, 1.002, 7.956], [4.051, 6.551, 11.735], [2.068, 5.464, 8.379], [1.069, 1.037, 12.356], [3.941, 1.375, 9.874], [6.3, 6.996, 15.369], [8.352, 6.4, 7.608], [6.032, 5.204, 6.492], [10.206, 9.215, 8.75], [9.417, 3.413, 21.93], [1.911, 10.274, 21.312], [9.596, 1.582, 19.742], [4.994, 3.557, 18.75], [2.182, 0.154, 18.068], [4.536, 1.172, 16.711], [3.354, 8.674, 21.76], [7.553, 3.942, 17.112], [4.496, 6.496, 17.8], [9.004, 8.823, 18.47], [9.996, 8.758, 23.575], [5.952, 3.795, 20.767], [1.942, 1.679, 23.236], [3.123, 1.637, 21.574], [7.04, 1.099, 13.745], [5.033, 5.738, 20.706], [8.617, 4.024, 15.264], [4.171, 3.456, 21.726], [8.728, 1.495, 21.726], [0.735, 0.269, 19.658], [7.861, 9.211, 19.961], [6.852, 4.83, 22.471], [6.016, 10.478, 20.57], [1.015, 0.526, 15.432], [9.808, 7.108, 21.689], [7.254, 7.82, 23.501], [5.979, 6.694, 22.55], [0.395, 8.847, 19.377], [9.922, 10.249, 21.435], [1.546, 3.63, 21.437], [2.023, 8.725, 23.39], [7.73, 4.377, 19.969], [6.919, 6.282, 18.351], [0.668, 7.0, 23.15], [1.765, 6.889, 21.451], [9.736, 7.022, 18.128], [5.424, 7.362, 19.425], [4.072, 9.088, 16.017], [1.934, 5.105, 23.459], [3.603, 1.921, 18.259], [9.628, 0.119, 17.594], [9.857, 3.568, 18.049], [8.639, 1.92, 17.879], [7.317, 0.345, 15.576], [8.762, 5.317, 21.691], [2.244, 6.564, 15.006], [1.085, 3.877, 19.279], [6.917, 2.966, 14.594], [8.746, 5.257, 18.476], [3.065, 5.25, 21.751], [0.554, 3.462, 23.131], [1.993, 1.947, 19.815], [8.424, 8.617, 22.096], [9.938, 1.497, 23.418], [2.133, 9.546, 16.455], [10.17, 5.242, 20.009], [2.073, 3.016, 17.541], [7.421, 10.41, 22.094], [1.544, 6.998, 19.26], [9.958, 5.288, 23.471], [4.728, 4.803, 15.708], [5.438, 8.465, 21.313], [7.432, 6.928, 21.067], [3.33, 7.966, 19.849], [3.984, 6.841, 22.812], [4.35, 0.098, 21.998], [6.829, 1.996, 20.994], [7.831, 8.606, 16.804], [5.674, 4.872, 17.443], [4.474, 1.214, 19.88], [2.533, 5.206, 19.745], [0.73, 10.347, 23.024], [0.636, 9.017, 12.504], [2.559, 7.146, 11.336], [9.105, 8.717, 12.445], [8.843, 0.239, 13.453], [4.206, 6.992, 15.727], [9.374, 2.145, 15.83], [8.686, 4.679, 13.402], [1.197, 2.614, 15.694], [5.867, 10.229, 16.948], [5.541, 9.287, 18.72], [6.944, 0.948, 18.266], [1.958, 7.783, 17.407], [8.693, 4.952, 10.735], [9.533, 10.269, 15.404], [0.581, 6.541, 16.27], [5.801, 10.109, 13.268], [0.232, 8.672, 15.88], [1.111, 5.469, 17.808], [8.571, 8.325, 14.426], [4.75, 3.633, 14.043], [1.904, 4.96, 13.668], [2.696, 3.178, 14.321]]}, "run_times": ["melt and quench of 2 cells with the learned potential PET-MAD, 64 runs (166 atoms): 2,356 to 4,833 s each on 4 vCPUs (AMD EPYC, Intel Xeon).", "r²SCAN relaxation, 128 runs (166 atoms): 92 to 1,070 s each on 16 vCPUs (AMD EPYC, Intel Xeon).", "HSE06 single point, 4 runs (166 atoms): 469 to 972 s each on 16 vCPUs (AMD EPYC, Intel Xeon)."]}